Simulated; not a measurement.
{"step": "MoO2(HCl)(NH2)* → MoO2(NH2)* + HCl*", "face": "β-Mo₂N(001)", "about": "Part of a network of reactions for the thermal atomic layer deposition of Mo2N on itself. The slab was cut from the crystal at rev-vdW-DF2's lattice (a = 4.244, c = 7.987 Å), and is 10.3 Å thick, with its lowest 67% of atoms held and Mo and N outermost. In rev-vdW-DF2 it had the lowest surface energy of 12 endings with the film's own formula, of 8 low-index faces that aren't polar, each in its smallest cell. In rev-vdW-DF2's tests of this slab with Cl, CO and an adatom, a finer k-mesh than the energies' moved an energy of adsorption by up to 0.03 eV (1.3%), a wider cell (where the site was the same) by 0.01 eV (0.4%), and more held layers by 0.01 eV (0.6%), where the percentages are of those energies' mean size. In rev-vdW-DF2 3.5% of the bulk crystal's phonon modes are imaginary, down to 125i cm⁻¹, so it may distort, though this slab didn't. By that functional's static energies this ending would take up more N wherever the film is stable, so a lone fragment here binds to a face that would probably be partly covered. Vibrations are taken on a rigid slab, so by the reduced mass the stretch of a bond to one of its N, other than H's, can be a quarter or more too low. The film is taken to be this form of the crystal, though it may grow in another, or be amorphous.", "method": "Plane-wave PAW DFT in our DFT code. rev-vdW-DF2 made the structures and vibrations, from starts that learned potentials proposed, and r²SCAN+rVV10, optB88-vdW and RPBE are single points on those structures. optB88-vdW is close kin to rev-vdW-DF2, so their agreement shows little, and RPBE has no dispersion, so it binds large fragments too weakly. A star marks what is adsorbed. Each fragment is alone in its cell on a clean face, where a film that grows is crowded and rough. Energies are electronic, with no zero-point energy unless they say so. The slab is Mo72N36, with its lowest 72 atoms held, in a cell of 1.08 nm² by 27.5 Å, with a dipole correction. Its k-mesh is 2×2 shifted for structures and 3×3 shifted for energies, which are extrapolated from a Gaussian smearing of 0.2 eV. Each energy had a search for lower electronic states. rev-vdW-DF2's also tested for a magnet, and the other methods have spin only where it found one. Reactants and products are each at their lowest found, and apart, from runs that aren't among those timed here.", "search": "The learned potential PET-MAD began 36 scans and 80 guesses with the bonds half made, and refined the lowest.", "known_errors": ["Against 9 binding energies of H, O and small molecules on Ru, Rh and Ir, derived from measurements, the mean absolute error was 0.33 eV (29% of the mean size) in rev-vdW-DF2, 0.49 (43%) in r²SCAN+rVV10, 0.33 (29%) in optB88-vdW and 0.29 (25%) in RPBE. In rev-vdW-DF2, all of them were too strong. RPBE's error is mostly that of NH₃ and two alkanes, which it binds too weakly or not at all. In rev-vdW-DF2, 7 differences between them of over 0.2 eV (0.61 on average) were 25% off, and 100% had the right sign. So rev-vdW-DF2 missed our pass mark (0.2 eV and 25%, with differences under 50% off and 85% right in sign). Trends between faces are barely tested. No measured case had a halogen, a precursor or a large ligand, or was on Mo or a compound.", "In all 26 whole reactions that were checked against tabulated enthalpies (of metal halides, carbonyls and RuO₄), all four methods put the way from the gaseous precursor to the film too far uphill, by a mean 1.6 to 1.9 eV a molecule (47% to 57% of the mean size). Their spread doesn't show this error, and how it's shared among the steps is unknown.", "A random 162 steps were searched again on PET-MAD alone, about three times as hard and from another seed. In rev-vdW-DF2 its top was over 0.1 eV lower (about 14% of a typical barrier) in 24, and that much higher in 11. Only 10 of the lower ones were converged saddles that lead to the products, and those were at most 0.5 eV lower.", "As a test of the program alone, VASP made r²SCAN+rVV10 single points on the same structures for 1099 steps of smaller fragments without spin. Its barriers differed from our DFT code's by a mean 0.004 eV (0.6% of their mean size), and by at most 0.03."], "outcome": "Its barrier is unknown, which doesn't show that the step is slow. The search with the potential found no path from these reactants to these products.", "reaction_energy_eV": {"rev-vdW-DF2": -0.14, "r²SCAN+rVV10": -0.12, "optB88-vdW": -0.14, "RPBE": 0.06, "range": "0.20 eV, 174% of their mean size (0.02 eV without RPBE)", "signs": "differ, but only by RPBE's"}, "run_times": ["a search for a fragment's poses with the learned potential PET-MAD (116 atoms): 1,205 s on 16 vCPUs (AMD EPYC).", "a search for a step's saddles with the learned potential PET-MAD (116 atoms): 2,882 s on 16 vCPUs (Intel Xeon)."]}